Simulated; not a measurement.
{"formula": "Bi3SbTe6", "space_group": "R-3m", "property": "point defect", "of": {"defect": "Br on Te's site", "site": ["Te", "3a", 0, 0, 0]}, "method": {"name": "HSE06 supercell at one k-point, with the atoms relaxed from where r²SCAN+rVV10 left them after a search in PBEsol, and corrected for its size, with r²SCAN+rVV10's changes of energy in a larger supercell of 120 atoms", "program": "VASP 6.6.1, with our DFT code for the band gap and the permittivities, our DFT code for the step to the valence-band top and the gap's change on relaxing, and pydefect 0.10.1 for the correction", "known_error": "Twenty donors' levels were 0.13 eV from measured ones on average, but the eight deeper than 0.1 eV were 0.3 off and the worst 1.2; those tests had no larger supercell and no relaxation in the hybrid. Any check of this hybrid's levels against measurement, here or in the notes, used r²SCAN's step from the supercell's highest filled level to the valence-band top. None was repeated with the hybrid's own step, which is used here. That step is calculated in our DFT code, and is taken to be the same in VASP."}, "notes": ["A shallow level's depth isn't the hybrid's own, since the model takes its mass and permittivity from the study in r²SCAN.", "The remaining notes are on the crystal's structure and ground state.", "The ground state's band edges weren't searched for again with spin–orbit coupling, so its gap with that may be too wide. The ground state's two gaps alone don't show whether spin–orbit coupling has inverted the bands.", "Without spin–orbit coupling, the gap in r²SCAN+rVV10 of a compound of Pb, Bi or Po can be far wider than the real one, as it is in PbTe and Bi₂Te₃.", "With spin–orbit coupling a gap in r²SCAN+rVV10 is usually too narrow, unless the bands are inverted, so it needn't be nearer the real one than the gap without."], "caution": "Some of these results are doubtful; see the notes after them.", "structure": {"cell": {"a": 8.737, "c": 31.327}, "sites": [["Bi", "18h", 0.1659, 0.8341, 0.7316], ["Sb", "6c", 0, 0, 0.3972], ["Te", "3a", 0, 0, 0], ["Te", "6c", 0, 0, 0.2126], ["Te", "9e", 0.5, 0, 0], ["Te", "18h", 0.162, 0.838, 0.5481]], "relaxed_in": "r²SCAN+rVV10", "starting_structure": "an ordered model of a disordered alloy, made by putting other elements into a structure from the Materials Project or the Crystallography Open Database and relaxing it with the learned potential PET-OMat"}, "values": {"host_band_gap_eV": 0.74, "stable_charges": [1, 0], "further_charges_may_be_stable": true, "transition_levels": [{"charges": "+1/0", "above_valence_band_eV": 0.74, "below_conduction_band_eV": 0.0, "kind": "shallow donor"}]}, "ground_state": {"method": "r²SCAN+rVV10", "program": "our DFT code", "energy_above_hull_meV_per_atom": 0, "magnetic_order": "none"}, "notes_on_the_results": {"notes": ["Charges from +3 to −1 were calculated, in a supercell of 60 atoms whose images lie 11.6 Å apart. There, at one mean-value k-point, away from Γ, VASP relaxed 59 defect structures with PBEsol, and then, with r²SCAN+rVV10, the best at each charge that the defect held. A relaxation stops, often at its first step in the second functional, once it is predicted to gain under 4 meV more in the first or 8 meV in the second, and that gain is counted. One that runs out of steps may have up to 50 meV left. The size correction (after Kumagai and Oba) uses a static permittivity of 25 to 124 by axis. Each of three sites of Te had its own search through the charges. The numbers here are for the site Te1, on which the defect costs least in r²SCAN+rVV10, to within 0.05 eV, at a charge of +1. Of the four sites that Te has, only three were calculated.", "VASP then relaxed the perfect cell and three of the defect's structures in HSE06, on the same lattice but without dispersion forces. The perfect cell's atoms moved by up to 0.05 Å, which gained 0.07 eV, and the defect's structures were given the same moves beforehand. The valence-band top is the perfect cell's highest level, moved by HSE06's own step from its k-point to the true top. The gap of 0.74 eV is HSE06's by our DFT code on r²SCAN's structure, plus the 0.03 eV by which relaxing widened it in the crystal's own cell. These values leave out spin–orbit coupling, which narrows the ground state's gap by 0.41 eV. The step from the perfect cell's highest filled level to the valence-band top is 0.36 eV, by two HSE06 runs in our DFT code: the relaxed perfect supercell at its one k-point, and the crystal's own cell on a k-mesh, with its atoms given that part of the supercell's moves which keeps the crystal's symmetry. Having only one k-point shifts that level, usually downwards through the exact exchange, and counting the step from it cancels that error.", "With r²SCAN+rVV10, VASP also relaxed the states that are stable or nearly so in a larger supercell, of 120 atoms whose images lie 16.9 Å apart, and corrected them likewise. That changed their energies by −0.01 eV at +1. HSE06 wasn't run in that cell, and its energies at those charges are given the same changes.", "As the Fermi level rises through the gap, the defect's charge goes from +1 to 0. (+1/0) is shallow: no deeper state of its electron was found, and a hydrogen-like model with a calculated band mass of 0.19 free-electron masses binds it by under 0.01 eV. No negative state was found to be stable in the gap (though the crossing (+1/−1) lies only 0.27 eV inside the conduction band).", "At a charge of +1, it has 6 Bi at 3.33 Å, where Te had 6 Bi at 3.24 Å.", "At a charge of −1 it can rearrange, but the best such structure that was found misses being stable by 0.54 eV where it comes nearest: it has 6 Bi at 3.04 to 3.61 Å, where Te had 6 Bi at 3.24 Å, and lies 0.6 Å off the site.", "In HSE06 some of the charge is in a band at a charge of 0, so that state is left out.", "The defect's own relaxation in HSE06 gained 0.00 eV at +1 and 0.04 eV at −1.", "At a charge of −1 each of the search's usual starting structures that settled in PBEsol, on this site and one other, left the extra electrons in its conduction band, which lies too low, or just below it, in an orbital that reaches far from the defect. In the perfect supercell, the best of nine other k-points puts the lowest empty level 0.14 eV higher than the usual one does. So eight distorted starting structures were relaxed again at that k-point, whose total energies can't be set against the usual one's. The lowest structure on this site that kept those electrons localised was relaxed in r²SCAN+rVV10 at the usual k-point, where it kept them, but lay no lower than the best of the usual starting structures, which also has them localised in that functional.", "The levels on the other sites are only for information, and are from r²SCAN+rVV10's energies in the first supercell, counted from HSE06's valence-band top. On Te3 it costs 0.03 eV more in mid-gap, and has (+1/0) shallow, under 0.01 eV from the conduction-band bottom by a hydrogen-like model. On Te2 it costs 0.18 eV more in mid-gap, and has (+1/0) shallow, under 0.01 eV from the conduction-band bottom by a hydrogen-like model.", "These further numbers aren't settled. A state at a charge of 0 isn't counted, since some of the charge is in a band. If it is counted, then by HSE06's own states, at +1, 0 and −1, (+1/0) lies 0.37 eV inside the conduction band. The energy of so spread an electron depends on the cell. At its one k-point, the perfect crystal's lowest empty level lies 0.46 eV above the conduction-band bottom, and the electron gains up to 0.06 eV by exchange with itself.", "A DX centre isn't ruled out, since the search tried only a few distorted starting structures at a charge of −1. Only the nearest neighbours are listed, so longer bonds may be left out. An element's sites are numbered in the order in which the structure lists them."]}, "run_times": {"this_property": ["Our DFT code, r²SCAN single point (20 atoms, 16 k-points): 9 s on 4 vCPUs (AMD EPYC).", "Our DFT code, r²SCAN single point (20 atoms, 108 k-points): 12 s on 16 vCPUs (AMD EPYC).", "Our DFT code, r²SCAN single point with band energies, 2 runs (20 atoms, 36 k-points): 12 s (bands at 14 k-points) and 15 s (bands at 39 k-points) on 16 vCPUs (AMD EPYC).", "Our DFT code, r²SCAN single point with band energies (20 atoms, 36 k-points, bands at 4 k-points): 22 s on 4 vCPUs (AMD EPYC).", "Our DFT code, HSE06 single point with band energies (20 atoms, 25 k-points, bands at 5 k-points): 4.0 min on 32 vCPUs (AMD EPYC).", "Our DFT code, r²SCAN DFPT Γ-point phonons, permittivity and Born charges with their ground state (20 atoms, 108 k-points, 108-point k-mesh for the density and further k-points of its own for the field's response): 15 min on 16 vCPUs (Intel Xeon).", "pydefect, finite-size charge corrections, 60 runs: 2 to 5 s each on 4 vCPUs, summing to 3.0 min.", "Our DFT code, HSE06 single point of the perfect supercell for the step to the valence-band top (60 atoms, 1 k-point): 21 s on 16 vCPUs (Intel Xeon).", "Our DFT code, HSE06 single point with band edges, on the relaxed atoms, for the step to the valence-band top (20 atoms, 48 k-points): 36 s on 16 vCPUs (Intel Xeon).", "Our DFT code, HSE06 single point with band edges for the step to the valence-band top (20 atoms, 48 k-points): 1.8 min on 16 vCPUs (Intel Xeon).", "Its runs, timed or not, include those on the perfect crystal, and the semilocal search for the defect's structures."]}}